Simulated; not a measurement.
{"title": "N in place of Ge, by its depth in H-covered Ge(111)", "sort": "surface segregation", "process": "epitaxy on Ge from the vapour, or its doping, pretreatment or contamination", "equation": "N (deep) + Ge (shallow) → N (shallow) + Ge (deep)", "surface": "H-covered Ge(111): unreconstructed. Each dangling bond bears H.", "series": [{"series": "surface segregation, as the dopant changes (crystal: Ge; face: (111); cover: H)", "what_changes": "the dopant", "here": "N"}, {"series": "surface segregation, as the crystal changes (dopant: N; face: (111); cover: H)", "what_changes": "the crystal", "here": "Ge"}, {"series": "surface segregation, as the face changes (dopant: N; crystal: Ge; cover: H)", "what_changes": "the face", "here": "(111)"}], "method": {"slab": "The slab has 12 atomic layers, and was built at the bulk's r²SCAN+rVV10 lattice constants. Its lowest two layers are held, as is the underside's ending of H. The top's reconstruction and cover were chosen, and weren't tested against others. The dopant was relaxed from the lattice's sites, and from those with four neighbours in the lattice also with one bond stretched. No other form, such as an interstitial, was searched for. For this record DFT relaxed all but the 27 held atoms of the slab's 126 (Ge₁₀₇NH₁₈), in a periodic cell of 12.00 by 12.00 Å at 120° (1.25 nm²) that is 32.5 Å high.", "dft": "Plane-wave PAW DFT in our DFT code, with a cutoff of 510 eV (around which the plane waves fade out), a 2×2 mesh of k-points shifted from Γ by 0.5 and 0.5 of a step, Gaussian smearing of 0.02 eV and a dipole correction. Each gas is one molecule in a box, at the same cutoff. Structures were converged on r²SCAN+rVV10's own forces, to 0.03 eV/Å unless a doubt says otherwise, by our optimiser, in which a learned potential only chooses the next point. Each energy is then a single point with a search for lower electronic states, magnetic ones included. The values in HSE06-D3(BJ), rev-vdW-DF2 and RPBE are such single points on r²SCAN+rVV10's structures, and not those methods' own minima or saddles. RPBE has no dispersion term, so can put a state that dispersion binds, as it does a large adsorbed molecule, far too high.", "search": "Each slab was relaxed by DFT from the built lattice, with no search for rebuilt forms, so a lower form may exist."}, "known_errors": ["This sort of step missed our check against measurements. Against 6 measured segregation enthalpies on Si(001) and Ge(001), r²SCAN+rVV10 was off by 0.29 eV on average (53% of their mean size), and too low in 4. On the same structures the error was 0.30 eV (53%) in HSE06-D3(BJ), 0.26 eV (47%) in rev-vdW-DF2, 0.28 eV (51%) in RPBE. Of 9 differences over 0.3 eV between those cases, r²SCAN+rVV10 had the right sign in 8, and was off by 0.39 eV (72%) on average. The references are all one laboratory's, from growth that may not have reached equilibrium, and no compound was checked.", "On our structures, mostly of non-metals, VASP's single points repeated 133 of r²SCAN+rVV10's barriers to 0.008 eV on average (1% of their mean size), and 159 reaction energies to 0.012 eV (1%). A finer k-mesh moved such values by under 0.01 eV on average (under 1%), and by 0.17 eV at most.", "Segregation energies can depend more on the k-mesh than that average, where the dopant gives a carrier. A dopant can also give its carrier to the surface's own states, and its energy then needn't have levelled off by the deep reference's layer.", "Energies are electronic ones, extrapolated to no smearing, with no zero-point, thermal or entropy terms and no spin–orbit coupling. They hold for this slab and coverage, and the slab's size wasn't varied for this case."], "values": [{"quantity": "segregation energy to the top atomic layer", "definition": "The neutral slab's energy with the N atom there, less that with it in the eighth atomic layer, so it's negative where the shallower site is favoured. There is one N atom to 125 Å² of the face, so neither state is the dilute bulk's. In a covered site the N atom starts bonded to that site's H.", "eV": {"r²SCAN+rVV10": -1.35, "HSE06-D3(BJ)": -1.5, "rev-vdW-DF2": -1.27, "RPBE": -1.39}, "agreement": "The slab's 3 methods with dispersion agree on the sign, and span 0.23 eV, or 17% of r²SCAN+rVV10's value. RPBE, without dispersion, has the same sign as r²SCAN+rVV10."}, {"quantity": "segregation energy to the second atomic layer", "definition": "As for the value before, at this site.", "eV": {"r²SCAN+rVV10": -0.59, "HSE06-D3(BJ)": -0.69, "rev-vdW-DF2": -0.5, "RPBE": -0.45}, "agreement": "The slab's 3 methods with dispersion agree on the sign, and span 0.19 eV, or 32% of r²SCAN+rVV10's value. RPBE, without dispersion, has the same sign as r²SCAN+rVV10."}, {"quantity": "segregation energy to the third atomic layer", "definition": "As for the value before, at this site.", "eV": {"r²SCAN+rVV10": -0.29, "HSE06-D3(BJ)": -0.32, "rev-vdW-DF2": -0.26, "RPBE": -0.24}, "agreement": "The slab's 3 methods with dispersion agree on the sign, and span 0.06 eV, or 21% of r²SCAN+rVV10's value. RPBE, without dispersion, has the same sign as r²SCAN+rVV10."}, {"quantity": "segregation energy to the fourth atomic layer", "definition": "As for the value before, at this site.", "eV": {"r²SCAN+rVV10": -0.05, "HSE06-D3(BJ)": -0.06, "rev-vdW-DF2": -0.03, "RPBE": -0.02}, "agreement": "The slab's 3 methods with dispersion agree on the sign, and span 0.03 eV."}, {"quantity": "segregation energy to the top atomic layer, with that site's H gone to the gas as ½ H₂", "definition": "The energy of the slab with a bare N atom in its top layer and of half a H₂ molecule, less that of the wholly covered slab with the N atom in the eighth atomic layer.", "eV": {"r²SCAN+rVV10": -0.8, "HSE06-D3(BJ)": -0.97, "rev-vdW-DF2": -0.77, "RPBE": -1.02}, "agreement": "The slab's 3 methods with dispersion agree on the sign, and span 0.20 eV, or 25% of r²SCAN+rVV10's value. RPBE, without dispersion, has the same sign as r²SCAN+rVV10."}], "notes": ["In HSE06-D3(BJ) the total moment of 5 of the states doesn't fit the number of electrons, since levels are partly filled over the k-points. A state with a gap may lie lower in that method."], "states": {"about": "All of these are r²SCAN+rVV10's, unless a key names another method. An atom's number is its place in the cell, and a bonded neighbour is any atom within about 1.3 times the sum of the covalent radii, which at a saddle can be a mere contact. Bader's charges are left out where their basins were doubtful, and on a slab with covalent bonds between like atoms, where their signs can mislead. Löwdin's are on another scale, and are too positive by the electrons that their orbitals miss, as their mean shows. A slab's gap and edges are those of the whole thin slab at its k-points, surface states and underside included, so they aren't the material's own. Those points omit Γ, so they can overstate even the slab's gap, and serve only to compare states. Where a molecule has no bound empty level, its LUMO is a state of its box. The dipole is the whole cell's, and is positive where its positive end is on top.", "each": [{"state": "N in the top atomic layer", "formula": "Ge₁₀₇NH₁₈", "forms_relaxed_by_dft": 1, "bonded_neighbours_Å": {"N5": "H125 1.03, Ge17 2.10, Ge18 2.14, Ge14 2.14"}, "loewdin_charges_e": {"N5": -0.68, "mean of all atoms": 0.03}, "gap_eV": {"r²SCAN+rVV10": 0.0, "HSE06-D3(BJ)": 0.0}, "dipole_e_Å": 0.08, "positions_Å": "N5 2.00 5.77 24.22; Ge14 1.98 3.67 23.83; Ge17 0.22 6.80 23.82; Ge18 3.81 6.84 23.83; H125 2.01 5.77 25.25"}, {"state": "N in the second atomic layer", "formula": "Ge₁₀₇NH₁₈", "forms_relaxed_by_dft": 2, "bonded_neighbours_Å": {"N14": "Ge23 2.00, Ge2 2.08, Ge1 2.10, Ge5 2.10"}, "loewdin_charges_e": {"N14": -0.68, "mean of all atoms": 0.03}, "gap_eV": {"r²SCAN+rVV10": 0.0, "HSE06-D3(BJ)": 0.0}, "dipole_e_Å": 0.01, "positions_Å": "Ge1 0.34 2.46 24.30; Ge2 3.69 2.49 24.31; Ge5 2.04 5.41 24.30; N14 2.02 3.45 23.54; Ge23 2.01 3.46 21.54"}, {"state": "N in the third atomic layer", "formula": "Ge₁₀₇NH₁₈", "forms_relaxed_by_dft": 2, "bonded_neighbours_Å": {"N23": "Ge14 1.99, Ge31 2.12, Ge32 2.16, Ge28 2.16"}, "loewdin_charges_e": {"N23": -0.67, "mean of all atoms": 0.03}, "gap_eV": {"r²SCAN+rVV10": 0.0, "HSE06-D3(BJ)": 0.0}, "dipole_e_Å": 0.04, "positions_Å": "Ge14 2.01 3.46 23.25; N23 2.00 3.47 21.26; Ge28 1.98 1.39 20.65; Ge31 0.24 4.48 20.65; Ge32 3.78 4.52 20.65"}, {"state": "N in the fourth atomic layer", "formula": "Ge₁₀₇NH₁₈", "forms_relaxed_by_dft": 2, "bonded_neighbours_Å": {"N31": "Ge40 2.07, Ge23 2.13, Ge22 2.16, Ge26 2.16"}, "loewdin_charges_e": {"N31": -0.65, "mean of all atoms": 0.03}, "gap_eV": {"r²SCAN+rVV10": 0.0, "HSE06-D3(BJ)": 0.0}, "dipole_e_Å": 0.0, "positions_Å": "Ge22 -1.75 3.57 21.19; Ge23 1.76 3.60 21.19; Ge26 0.04 6.66 21.19; N31 0.02 4.61 20.51; Ge40 0.01 4.61 18.43"}, {"state": "N in the eighth atomic layer", "formula": "Ge₁₀₇NH₁₈", "forms_relaxed_by_dft": 2, "bonded_neighbours_Å": {"N68": "Ge77 2.09, Ge56 2.14, Ge55 2.16, Ge59 2.16"}, "loewdin_charges_e": {"N68": -0.65, "mean of all atoms": 0.03}, "gap_eV": {"r²SCAN+rVV10": 0.0, "HSE06-D3(BJ)": 0.0}, "dipole_e_Å": -0.01, "positions_Å": "Ge55 0.25 2.43 14.68; Ge56 3.75 2.46 14.68; Ge59 2.03 5.50 14.68; N68 2.01 3.46 13.95; Ge77 2.01 3.46 11.86"}, {"state": "N in the top atomic layer, without that site's H", "formula": "Ge₁₀₇NH₁₇", "forms_relaxed_by_dft": 1, "bonded_neighbours_Å": {"N5": "Ge14 1.97, Ge18 1.97, Ge17 1.97"}, "loewdin_charges_e": {"N5": -0.75, "mean of all atoms": 0.03}, "gap_eV": {"r²SCAN+rVV10": 0.54, "HSE06-D3(BJ)": 0.89}, "band_edges_from_the_vacuum_eV": {"r²SCAN+rVV10": {"highest_filled": -4.62, "lowest_empty": -4.08}, "HSE06-D3(BJ)": {"highest_filled": -4.76, "lowest_empty": -3.87}}, "dipole_e_Å": -0.03, "positions_Å": "N5 2.02 5.76 24.18; Ge14 2.02 3.82 23.84; Ge17 0.34 6.73 23.83; Ge18 3.70 6.73 23.84"}, {"state": "H₂ in the gas", "formula": "H₂", "bonded_neighbours_Å": {"H1": "H2 0.74"}, "loewdin_charges_e": {"H1": 0.04, "mean of all atoms": 0.04}, "homo_lumo_gap_eV": {"r²SCAN+rVV10": 10.91, "HSE06-D3(BJ)": 11.48}}]}, "run_times": ["r²SCAN+rVV10 relaxation in our DFT code, with the learned potential PET-MAD choosing the steps, 9 runs (126 atoms): 279 to 819 s each on 32 vCPUs (AMD EPYC, Intel Xeon).", "r²SCAN+rVV10 single point in our DFT code, with a search for lower electronic states, 9 runs (126 atoms): 158 to 380 s each on 32 vCPUs (AMD EPYC, Intel Xeon).", "r²SCAN+rVV10 relaxation in our DFT code, with the learned potential PET-MAD choosing the steps (125 atoms): 468 s on 16 vCPUs (Intel Xeon).", "r²SCAN+rVV10 single point in our DFT code, with a search for lower electronic states (125 atoms): 313 s on 16 vCPUs (AMD EPYC).", "r²SCAN+rVV10 relaxation of a molecule in our DFT code, with the learned potential PET-MAD choosing the steps (2 atoms): 15 s on 8 vCPUs (AMD EPYC).", "r²SCAN+rVV10 single point of a molecule in our DFT code, with a search for lower electronic states (2 atoms): 18 s on 8 vCPUs (AMD EPYC).", "rev-vdW-DF2 single point in our DFT code, with a search for lower electronic states, 5 runs (126 atoms): 94 to 583 s each on 32 vCPUs (AMD EPYC, Intel Xeon).", "RPBE single point in our DFT code, with a search for lower electronic states, 5 runs (126 atoms): 92 to 277 s each on 32 vCPUs (AMD EPYC, Intel Xeon).", "HSE06-D3(BJ) single point in our DFT code, with a search for lower electronic states, 6 runs (125 to 126 atoms): 35 to 44 s each on one H100.", "rev-vdW-DF2 single point in our DFT code, with a search for lower electronic states (125 atoms): 321 s on 16 vCPUs (Intel Xeon 6975P-C).", "RPBE single point in our DFT code, with a search for lower electronic states (125 atoms): 197 s on 16 vCPUs (AMD EPYC).", "rev-vdW-DF2 single point of a molecule in our DFT code, with a search for lower electronic states (2 atoms): 9 s on 8 vCPUs (AMD EPYC).", "RPBE single point of a molecule in our DFT code, with a search for lower electronic states (2 atoms): 6 s on 8 vCPUs (AMD EPYC).", "HSE06-D3(BJ) single point of a molecule in our DFT code, with a search for lower electronic states (2 atoms): 9 s on 8 vCPUs (AMD EPYC).", "ωB97M-V single point of a molecule in our DFT code, with a search for lower electronic states (2 atoms): 22 s on 8 vCPUs (AMD EPYC)."]}